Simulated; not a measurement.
{"formula": "MgCdTeSe", "space_group": "R3m", "property": "point defect", "of": {"defect": "In on Cd's site"}, "method": {"name": "HSE06 supercell at one k-point, with the atoms held where r²SCAN+rVV10 left them after a search in PBEsol, and corrected for its size", "program": "VASP 6.6.1, with our DFT code for the band gap and the permittivities, and pydefect 0.10.1 for the correction"}, "notes": ["Charges from +1 to −1 were calculated, in a supercell of 48 atoms whose images lie 11.7 Å apart. There, at one mean-value k-point, away from Γ, VASP relaxed twelve defect structures with PBEsol, and then, with r²SCAN+rVV10, the best at each charge that the defect held. A relaxation stops, often at its first step in the second functional, once it is predicted to gain under 4 meV more in the first or 8 meV in the second, and that gain is counted. One that runs out of steps may have up to 50 meV left. The size correction (after Kumagai and Oba) uses a static permittivity of 8.5.", "Only the nearest neighbours are listed, so longer bonds may be left out.", "The remaining notes are on the crystal's structure and ground state.", "The gap in r²SCAN+rVV10 is typically 20 to 30% too narrow, by our tests.", "With spin–orbit coupling a gap in r²SCAN+rVV10 is usually too narrow, so it needn't be nearer the real one than the gap without."], "caution": "Some of these results are doubtful; see the notes after them.", "values": {"host_band_gap_eV": 1.83, "stable_charges": [1, -1], "further_charges_may_be_stable": true, "transition_levels": [{"charges": "+1/-1", "above_valence_band_eV": 1.79, "below_conduction_band_eV": 0.04}]}, "structure": {"cell": {"a": 4.409, "c": 21.656}, "sites": [["Mg", "3a", 0, 0, 0], ["Cd", "3a", 0, 0, 0.4864], ["Te", "3a", 0, 0, 0.8709], ["Se", "3a", 0, 0, 0.364]], "relaxed_in": "r²SCAN+rVV10", "starting_structure": "a calculated one from the Alexandria database"}, "ground_state": {"method": "r²SCAN+rVV10", "program": "our DFT code", "energy_above_hull_meV_per_atom": 72, "magnetic_order": "none"}, "notes_on_the_results": {"notes": ["VASP then ran HSE06 on four of the defect's structures and on the perfect cell, with the atoms held. Those are the states that were stable in r²SCAN or might become so, and the hybrid hasn't tested any other charge. The valence-band top is the perfect cell's highest level, moved by r²SCAN's step from its k-point to the true top, and the gap of 1.8 eV is HSE06's by our DFT code. These values leave out spin–orbit coupling, which narrows the ground state's gap by 0.26 eV.", "As the Fermi level rises through the gap, the defect's charge goes from +1 to −1. (+1/−1) lies 1.79 eV above the valence-band top and 0.04 eV below the conduction-band bottom. It takes more than one electron at once, but there the charge 0 lies 0.01 eV higher by a hydrogen-like estimate, so near that a negative U isn't shown.", "Counting from the valence-band top, the study from r²SCAN+rVV10's energies, in the same gap, has (+1/0) at 1.56 eV; (0/−1) unsettled at 1.81 eV. That study's energy at a charge of 0 isn't plain r²SCAN's, whose self-interaction tends to spread a carrier. The trapped electron's energy is taken from its orbital, as calculated in the same structure without that carrier. Not all of that study's levels are settled.", "At a charge of +1, it has 1 Se at 2.64 Å and 3 Te at 2.74 Å, where Cd had 1 Se at 2.65 Å and 3 Te at 2.78 Å. At a charge of −1, it has 1 Mg at 2.90 Å, 2 Te at 2.90 Å, 1 Se at 2.94 Å and 2 Cd at 3.33 to 3.36 Å, where Cd had 1 Se at 2.65 Å and 3 Te at 2.78 Å (of which 1 Te is now 3.74 Å away), and lies 1.6 Å off the site.", "A charge of 0 came out stable in r²SCAN, and here its energy is only an estimate, so the level that skips it may be false.", "The level (+1/−1) lies so near the conduction-band bottom that the charge −1 may not be stable."], "on_the_method": {"known_error": "Twenty donors' levels were 0.13 eV from measured ones on average, but the eight deeper than 0.1 eV were 0.3 off and the worst 1.2."}}, "run_times": {"this_property": ["Our DFT code, r²SCAN single point, 2 runs (4 atoms): 7 s (108 k-points) and 10 s (338 k-points) on 4 vCPUs (AMD EPYC).", "Our DFT code, r²SCAN single point with band energies, 2 runs (4 atoms, 108 k-points): 6 s (bands at 3 k-points) and 11 s (bands at 68 k-points) on 4 vCPUs (AMD EPYC).", "Our DFT code, HSE06 single point (4 atoms, 108 k-points): 18 s on 16 vCPUs (AMD EPYC).", "Our DFT code, r²SCAN single point with band energies (4 atoms, 196 k-points, bands at 4 k-points): 11 s on 4 vCPUs (Intel Xeon Platinum 8124M).", "Our DFT code, r²SCAN DFPT Γ-point phonons, permittivity and Born charges with their ground state (4 atoms, 108 k-points, 256-point k-mesh for the density and further k-points of its own for the field's response): 78 s on 4 vCPUs (Intel Xeon 6975P-C).", "pydefect, finite-size charge corrections, 19 runs: 2 to 3 s each on 4 vCPUs, summing to 41 s.", "Its runs, timed or not, include those on the perfect crystal, and the semilocal search for the defect's structures."]}}